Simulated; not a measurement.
{"formula": "LiCoGa5", "space_group": "P4/mmm", "property": "optical response and colour of a metal", "method": {"name": "r²SCAN", "program": "dft", "known_error": "In our tests on 21 metals, its reflectance near 633 nm missed the measured one by 4 percentage points in the median, but by 19 to 28 in copper, TiN and AuAl₂, and in an earlier test by 38 in VN."}, "notes": ["The spectrum is that of independent particles, without local fields or spin–orbit coupling. The free electrons' damping isn't calculated, but taken as 0.1 eV. The transitions between bands are smeared by 0.1 eV, and their lifetimes, which would smooth peaks and dips, are left out.", "A reflectance is a flat surface's at normal incidence, and the colour is that of its mirror reflection in daylight. They and ε are means over polarisations. The film is free-standing and has that mean ε, and the sunlight is AM1.5G. The sphere is far smaller than the wavelength, and a value for a range is a mean over photon energy. The dip is the lowest clear local minimum from 390 to 750 nm, and its place is only rough.", "The lowest plasmon is taken as the first energy at which ε₁ rises through zero with an ε₂ under 2, or under 5 if that zero is sharp. The strongest peak of energy loss can lie far higher. Over 8 eV ε₁ often grazes zero, so the plasmon can be many eV wide, and another zero could have counted. Its energy hasn't been tested against measurement.", "The remaining notes are on the crystal's structure and ground state.", "r²SCAN puts the magnetic metals Cr, Fe and Co too low in energy beside many of their compounds, so one that has been made can seem unstable, most of all where that element is among its competing phases."], "values": {"unscreened_plasma_energy_of_free_electrons_eV": 5.66, "least_unscreened_plasma_energy_over_polarisations_eV": 5.6, "polarisation_of_plasmon_and_onset": "none, as they are those of the mean ε", "lowest_plasmon_eV": 14.56, "interband_onset_eV": null, "reflectance_percent": {"450 nm": 60, "550 nm": 59, "633 nm": 63, "650 nm": 63}, "permittivity_at_633_nm": {"ε1": -5.6, "ε2": 29}, "dip_in_reflectance": {"wavelength_nm": 530, "reflectance_percent": 59}, "interband_ε2": {"0.5 eV": 85, "0.75 eV": 31, "1 eV": 24, "1.25 eV": 33, "1.5 eV": 42, "2 eV": 28, "3 eV": 25, "5 eV": 6.2}, "plasmonic_quality_−ε1/ε2_at_633_nm": 0.19, "colour_CIELAB": {"L*": 82, "a*": 2, "b*": 0, "C*": 2}, "sunlight_absorbed_by_an_opaque_piece_percent": 35, "daylight_through_a_10_nm_film_percent": 16, "width_of_hyperbolic_range_eV": 0.0, "absorption_of_a_small_sphere_in_water_um2_per_um3": {"400 to 700 nm": 10, "700 to 1350 nm": 3.9}, "mean_interband_ε2_from_800_to_2500_nm": 37}, "structure": {"cell": {"a": 4.097, "c": 6.302}, "sites": [["Li", "1a", 0, 0, 0], ["Co", "1b", 0, 0, 0.5], ["Ga", "1c", 0.5, 0.5, 0], ["Ga", "4i", 0, 0.5, 0.2931]], "relaxed_in": "r²SCAN", "starting_structure": "a calculated one from the Alexandria database"}, "ground_state": {"method": "r²SCAN", "program": "dft", "energy_above_hull_meV_per_atom": 36, "magnetic_order": "none"}, "notes_on_the_results": {"notes": ["The free electrons' plasma energy is 5.66 eV (5.6 across c and 5.8 along c). The mean ε₁ first rises through zero at 1.12 eV, but with an ε₂ of 27 that is too damped to count as a plasmon. The lowest zero that is sharp, or has little loss, is the plasmon at 14.56 eV.", "Up to 8 eV, the mean ε₂ of the transitions between bands has a local peak of 43 at 1.5 eV. It is already over 1 at 0.3 eV, the lowest energy that is looked at, so no onset is given. A clear window, in which it stays under 1 just above the plasmon, is looked for only where the plasmon lies under 5 eV.", "At 633 nm, depending on the polarisation, it reflects 62% across c and 66% along c, a contrast of 4 points.", "The absorption of a small sphere of it in water has no strong, clear peak between 0.5 and 5 eV, but rises to 59 μm² per μm³ by 5 eV. The sphere's plasmon needs ε₁ near −3.5 and a small ε₂.", "From 2.21 eV to 2.48 eV, ε₁ is negative for one polarisation and positive for another, and that is the widest of several such stretches. But to count as hyperbolic it has to be larger in size than ε₂ in both, and no such range is 0.05 eV wide. Within that stretch it comes nearest at 2.31 eV, where ε is −5.1 + 22i across c and 6.9 + 28i along c."]}, "run_times": {"this_property": ["r²SCAN single point with independent-particle optics (7 atoms, 576 k-points, 83 bands, k·p interpolation between the k-points): 77 s on 4 vCPUs (Intel Xeon)."]}}